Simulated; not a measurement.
{"material": "amorphous Bi₆₈Pb₃₂ oxide", "nominal_atomic_percent": {"Bi": 29.06, "O": 57.26, "Pb": 13.68}, "how_its_cells_were_made": "The learned potential PET-MAD-S 1.6 cooled 6 melts of about 102 atoms (starting temperature 4000 to 4400 K) at 88 to 97 K/ps, with its pressure corrected to DFT's, to 45% of their starting temperature, and then to 300 K in a few ps. VASP, in r²SCAN+rVV10 without spin, then relaxed each glass's atoms and volume at 0 K. Springs kept the hot anions from pairing. So fast a quench leaves more disorder than a real glass has, and the composition may really crystallise or unmix.", "cells": 6, "density": {"method": "The volume that VASP's r²SCAN+rVV10 gave after the learned potential's quench.", "known_error": "It was 4% from the measured density (root mean square) in 45 oxide glasses and dense films.", "caution": "Some of these results are doubtful; see the notes after them.", "g_per_cm3": 8.05, "notes_on_the_results": {"caution": ["In cell 4, 11% of the volume lies over 2.2 Å from any atom, where another cell of this glass has 4%. Such holes can put the density, the conductivity and the dielectric constants far under a dense film's."]}}, "thermal_conductivity": {"method": "Calculated by the harmonic theory of Allen and Feldman, in r²SCAN+rVV10 without spin, by our plane-wave PAW DFT code. That relaxed each cell's atoms again at its volume, to 0.003 eV/Å, and found its force constants by perturbation theory, at 500 eV and Γ. They were interpolated to 4×4×4 wavevectors, with the long-ranged forces of the Born charges. A mode's diffusivity sums its couplings to the others by the heat flux, and we gave that sum's delta function a Gaussian's standard deviation of 0.59 to 0.67 meV, which is four spacings of the lower half of the modes. The modes have Bose–Einstein statistics, and the structure is frozen at every temperature. Anharmonicity, the long free paths of sound waves, any electrons' heat and a film's interfaces are left out.", "known_error": "It usually reads low, and it failed its check on films. For about 55 bulk oxide glasses at room temperature, it gave a median 0.8 of the measured value, and 0.65 to 1.1 for eight in ten. About a quarter of those were measured as diffusivities, which we multiplied by our own heat capacities. For 19 oxide and nitride films the median was 0.8 too, but that range was 0.5 to 1.6, and it predicted the changes between one laboratory's films no better than assuming none. In–Zn and In–Ga–Zn oxides read 0.45 to 0.75, and no oxide of Hf or Zr could be checked. Other temperatures are nearly unchecked, and the cold values can be much lower still, as Si₃N₄'s was at 100 K.", "numerical_tests": "In tests on three to fourteen oxide cells each, other k-points, a higher cutoff or HSE06 moved the value at 300 K by under 2%. Twice the atoms moved Al₂O₃'s by 2%, and SiO₂'s by −1 ± 8%. VASP's force constants, with our own sum, agreed within 3% in two cells.", "cautions": ["Some of these results are doubtful; see the notes after them."], "at_300_k_w_per_m_k": 0.37, "its_standard_error_over_the_cells": 0.009, "by_cell_at_300_k_w_per_m_k": {"1": 0.374, "2": 0.403, "3": 0.353, "4": 0.373, "5": 0.38, "6": 0.337}, "thermal_diffusivity_at_300_k_mm2_per_s": 0.211, "by_temperature_w_per_m_k": {"100 K": 0.213, "150 K": 0.276, "200 K": 0.32, "250 K": 0.35, "300 K": 0.37, "400 K": 0.394, "500 K": 0.406, "600 K": 0.414}, "notes_on_the_results": {"cautions": ["In cells 1, 2, 3 and 6, some interpolated modes away from Γ are imaginary, and are left out."]}}, "minimum_thermal_conductivity": {"method": "Cahill and Pohl's formula, for comparison, with the speeds of sound from Voigt's averages of VASP's r²SCAN+rVV10 elastic constants. For those a learned potential proposed how the ions follow a strain.", "known_error": "For about 75 oxides and nitrides, the value at 300 K was a median 1.0 times the measured one, and 0.7 to 1.6 for eight in ten. Such cells' Young's moduli average about a fifth under the measured ones, so the speeds are probably a tenth low.", "longitudinal_and_transverse_speeds_km_per_s": [2.18, 1.23], "at_300_k_w_per_m_k": 0.34, "at_high_temperature_w_per_m_k": 0.35}, "thermodynamics": {"method": "Our harmonic sums over the same r²SCAN+rVV10 modes of our DFT code, at constant volume.", "known_error": "They weren't checked against measurements. They leave out anharmonicity, expansion, the glass transition and the configurational entropy.", "heat_capacity_j_per_g_k": {"100 K": 0.129, "150 K": 0.165, "200 K": 0.19, "250 K": 0.207, "300 K": 0.218, "400 K": 0.232, "500 K": 0.239, "600 K": 0.243}, "vibrational_entropy_at_300_k_j_per_k_and_mole_of_atoms": 31.9, "zero_point_energy_mev_per_atom": 45.5}, "vibrations": {"method": "Our sums over the same harmonic r²SCAN+rVV10 modes and Allen–Feldman diffusivities of our DFT code, with the cells pooled. A participation ratio is 1 where all atoms share a mode's energy equally.", "known_error": "They weren't checked against measurements. In four cells of various glasses, VASP's wavenumbers agreed within about 5 cm⁻¹ (root mean square). So small a cell describes the lowest band poorly, and overstates a localised mode's participation ratio.", "columns": ["per cent of the modes", "their mean diffusivity in mm²/s", "per cent of the conductivity at 300 K", "their mean participation ratio at Γ", "per cent of the infrared intensity at Γ, by the Born charges of every cell"], "by_wavenumber_per_cm": {"0 to 50": [11.4, 0.298, 18.7, 0.28, 0.9], "50 to 100": [18.1, 0.178, 17.6, 0.29, 2.6], "100 to 150": [13.2, 0.138, 9.8, 0.31, 4.3], "150 to 200": [8.1, 0.158, 6.7, 0.27, 8.4], "200 to 250": [6.9, 0.236, 8.1, 0.25, 13.3], "250 to 300": [5.9, 0.266, 7.6, 0.22, 13.3], "300 to 350": [6.3, 0.26, 7.4, 0.21, 10.9], "350 to 400": [6.3, 0.238, 6.3, 0.21, 10.7], "400 to 450": [6.0, 0.229, 5.5, 0.21, 9.9], "450 to 500": [5.7, 0.234, 4.9, 0.21, 10.4], "500 to 550": [4.8, 0.232, 3.8, 0.2, 7.3], "550 to 600": [4.4, 0.216, 2.9, 0.17, 5.1], "600 to 650": [2.4, 0.115, 0.8, 0.09, 2.3], "650 to 700": [0.5, 0.046, 0.1, 0.03, 0.7]}}, "dielectric_response": {"method": "Perturbation theory in r²SCAN+rVV10 by our DFT code, on a shifted 2×2×2 mesh, with the ions' part from the harmonic modes at Γ. One soft mode can dominate that part in a cell, so these are medians over every cell.", "known_error": "These weren't themselves checked against measurements. In 356 oxide cells both constants were a median 2% above those of a method in VASP, whose static constant erred by about 25% against measured oxides. That one was 1.6 to 1.8 times too high for five of nine films with much La or Zr, and only 0.4 to 0.6 of the four highest measured constants, those of Nb₂O₅, SrTa₂O₆, LaLuO₃ and a bismuth borate.", "electronic_dielectric_constant": 5.0, "static_dielectric_constant": 26.0, "mean_born_charges_e": {"Bi": 3.66, "O": -2.52, "Pb": 2.78}}, "run_times": ["r²SCAN+rVV10 relaxation, perturbation theory with a field and Allen–Feldman sums in our DFT code, 6 runs (98 to 103 atoms): 1,021 to 2,698 s each on 16 vCPUs (AMD EPYC)."]}